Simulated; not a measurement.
{"formula": "YbMg2Bi2", "space_group": "P-3m1", "property": "surface energy and work function", "of": {"face": "(0 0 0 1)", "termination": "Mg, with Bi at 1.00 Å beneath it as cut"}, "method": {"name": "r²SCAN+rVV10 on a slab", "program": "dft", "known_error": "In our r²SCAN tests, work functions were 0.2 eV too low on average and up to 0.7 (37 faces of 16 crystals), and five elements' mean surface energies within 21% of measurement; compounds' are untested."}, "notes": ["The surface stress is rough: in our test on one face of a metal, it went from 0.8 to 1.9 N/m with the mesh and the thickness.", "The cut breaks 15.5 Mg–Mg (3.37 Å) and 10.4 Mg–Bi (2.97 Å) bonds per nm², for the two new faces together.", "The slab is bare and stoichiometric. A learned potential (PET-OMat) chose its cut and starting positions, from which r²SCAN+rVV10 relaxed it. A reconstruction may have been missed, and no other thickness was tried.", "The values leave out spin–orbit coupling.", "The remaining notes are on the crystal's structure and ground state.", "r²SCAN binds trivalent Yb too weakly, by about 0.6 eV for each Yb atom beyond its usual error, and divalent YbCl₂ by 0.4, in our tests against measurement."], "caution": "The crystal's structure or ground state is in some doubt; see the notes after the results.", "values": {"surface_energy_J_per_m2": 0.65, "work_function_eV": 2.87, "tensile_surface_stress_averaged_over_directions_N_per_m": 0.2, "outer_atoms_move_out_from_slab_middle_A": {"Mg": -0.23}}, "structure": {"cell": {"a": 4.721, "c": 7.566}, "sites": [["Yb", "1a", 0, 0, 0], ["Mg", "2d", "1/3", "2/3", 0.3694], ["Bi", "2d", "1/3", "2/3", 0.7623]], "relaxed_in": "r²SCAN+rVV10", "starting_structure": "a measured one from the Crystallography Open Database", "slab": {"atoms": 10, "thickness_A": 15.1, "surface_cell": {"a": 4.72, "b": 4.72, "gamma": 120.0}}}, "ground_state": {"method": "r²SCAN+rVV10", "program": "dft", "energy_above_hull_meV_per_atom": 0, "magnetic_order": "none"}, "notes_on_the_results": {"notes": ["The remaining notes are on the crystal's structure and ground state.", "r²SCAN puts ytterbium's filled 4f states too high, which often closes a gap. In that functional the crystal's electrons nearly fill whole bands, so the real one may well be a semiconductor.", "Spin–orbit coupling takes the ground state's density of states at the Fermi level from 0.09 to 2.25 per eV per atom. So large a change may come from a sharp peak, and is then unreliable."]}, "run_times": {"this_property": ["The learned potential PET-OMat, first guess at the structure, which DFT may not use (5 atoms): 7 s on 4 vCPUs (Intel Xeon).", "The learned potential PET-OMat, screening and relaxations of candidate slabs, 3 runs (at most 112 atoms): from 18 s (1 face) to 2.6 min (12 faces) on 16 vCPUs, summing to 4.0 min.", "r²SCAN+rVV10 relaxation in a fixed cell, 3 runs (cell with vacuum): from 9 s (10 atoms, 64 k-points, 5 steps) to 3.4 min (30 atoms, 25 k-points, 8 steps) on 16 vCPUs (Intel Xeon), summing to 6.2 min.", "r²SCAN+rVV10 single point, 4 runs: from 36 s (5 atoms, 1,421 k-points) to 2.9 min (30 atoms, 49 k-points, cell with vacuum) on 16 vCPUs (Intel Xeon), summing to 5.2 min.", "r²SCAN+rVV10 single point, 2 runs: 25 s (5 atoms, 1,296 k-points) and 28 s (10 atoms, 144 k-points, cell with vacuum) on 4 vCPUs (Intel Xeon).", "r²SCAN+rVV10 single point with band energies (20 atoms, 84 k-points, bands at 26 k-points, cell with vacuum): 2.3 min on 16 vCPUs (Intel Xeon).", "Together these used 4.8 vCPU-hours.", "These runs were for 3 cuts of its faces together."]}}